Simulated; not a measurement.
{"formula": "Cu2NiO3", "space_group": "Pmmn", "property": "electronic permittivity and Born charges", "method": {"name": "HSE06 perturbation theory, with the ions held, on the structure from r²SCAN+U (U = 2.4 eV on Ni), in its magnetic order and averaged over that order's domains", "program": "dft", "known_error": "In our tests of HSE06 on 15 magnetic insulators, beside four in which it gave no value or didn't finish, the electronic permittivity was typically 6% from the measured one, and no crystal's mean error was much over 10%, except in two compounds of Eu, whose values were 20 and 51% too high."}, "notes": ["The indices and the reflectance, at normal incidence, hold well below the gap and above the vibrations, and the polarisability is by Clausius and Mossotti's relation. A single permittivity is a mean over directions, and the single index and the reflectance follow from the mean electronic permittivity. The principal indices are listed lowest first, and the birefringence is their spread.", "Tensors have x along a and y in the plane of a and b, and a Born tensor is that of the atom at its site's listed position, with a row for each direction of the field. An element's sites are numbered in the structure's order.", "The structure's stability wasn't tested in HSE06.", "The remaining notes are on the crystal's structure and ground state.", "r²SCAN binds monovalent Cu in oxides too weakly against divalent Cu and the metal, by about 0.1 eV for each Cu atom in our test against measurement. So it makes Cu₂O unstable against CuO and Cu, though the real one is stable.", "r²SCAN+U can choose the wrong magnetic order, or give one to a crystal that really has none."], "caution": "Some of these results are doubtful; see the notes after them.", "values": {"electronic_permittivity": 5.46, "refractive_index": 2.34, "principal_refractive_indices": [2.147, 2.323, 2.526], "birefringence": 0.379, "reflectance_below_the_gap": 0.161, "electronic_polarisability_Å3_per_formula_unit": 8.41, "electronic_permittivity_tensor": [[6.38, 0, 0], [0, 5.4, 0], [0, 0, 4.61]], "born_charges_e": [{"site": "Cu", "mean": 2.09, "tensor": [[2.5, 0, 0], [0, 2.19, 0.44], [0, 0.16, 1.59]]}, {"site": "Ni", "mean": 2.13, "tensor": [[2.06, 0, 0], [0, 2.07, 0], [0, 0, 2.25]]}, {"site": "O1", "mean": -2.03, "tensor": [[-2.11, 0, 0], [0, -2.12, 0], [0, 0, -1.85]]}, {"site": "O2", "mean": -2.14, "tensor": [[-2.47, 0, 0], [0, -2.16, 0.22], [0, -0.04, -1.79]]}]}, "structure": {"origin_choice": 2, "cell": {"a": 3.996, "b": 9.348, "c": 3.156}, "sites": [["Cu", "4e", 0.25, 0.5868, 0.1704], ["Ni", "2a", 0.25, 0.25, 0.3691], ["O", "2b", 0.25, 0.75, 0.5341], ["O", "4e", 0.25, 0.0968, 0.8833]], "relaxed_in": "r²SCAN+U (U = 2.4 eV on Ni)", "starting_structure": "a calculated one from the Open Quantum Materials Database"}, "ground_state": {"method": "r²SCAN+U", "program": "dft", "energy_above_hull_meV_per_atom": 47, "magnetic_order": "antiferromagnetic"}, "notes_on_the_results": {"notes": ["Where the gap without exact exchange is narrow or closed, as it is here, HSE06's electronic permittivity can be far off.", "The remaining notes are on the crystal's structure and ground state.", "The crystal has moments on Cu, which has no U, and in our tests on such compounds the gap in r²SCAN+U was typically a third of HSE06's."]}, "run_times": {"this_property": ["HSE06 single point (24 atoms, 40 k-points, spin-polarised): 10 min on 16 vCPUs (Intel Xeon).", "HSE06 DFPT permittivity and Born charges with their ground state (24 atoms, 40 k-points, spin-polarised): 38 min on 32 vCPUs (AMD EPYC).", "Together these used 23 vCPU-hours."]}}